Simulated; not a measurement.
{"formula": "Mn2Pt5In", "space_group": "Pbam", "property": "orbital make-up of the electronic states", "method": {"name": "r²SCAN, with Löwdin's projections of the states", "program": "our DFT code", "known_error": "In our tests on 61 crystals, our DFT code and VASP agreed within 0.05 eV on a centre and 1 point on a share nine times in ten, but another choice of orbitals often changes a share by 10 to 60% of itself, and typically moves a centre by 0.1 eV, or by 0.3 for an early metal's d and 0.7 for a metal's p."}, "notes": ["Our DFT code projects the states on free atoms' orbitals, made orthogonal by Löwdin's method, and our own script averages over energy, so counts and shares are approximate.", "A shell's centre is the mean energy of the middle 80% of its filled states, over all its element's atoms, and its marks are the means around their 10% and 90% points. Its count includes its share of the bonds, so a formally empty shell has one too.", "Energies are from the Fermi level, and states are counted down to −12 eV, or −17 for In 5s and In 5p. A shell may have gaps between its marks, so its centre is a mean and needn't be a level. Weight in a distant band can pull a mark far out, and the centre too.", "Densities of states are of both spins, and are converged to about 5%, except beside narrow peaks and in dips. Those at the Fermi level are averaged over about 0.1 eV, so beside a steep edge they take in its tail.", "The rest of the states lies in shells that aren't named, such as most elements' outer s, or in no orbital, as between the atoms. Most metals' empty p shells aren't projected on, so their neighbours' counts and shares take in part of that weight.", "These states are calculated without spin–orbit coupling, which would split In 5p and Pt 5d.", "The remaining notes are on the crystal's structure and ground state.", "r²SCAN can give a metal moments that are too large, or that the real one lacks, and can choose the wrong order."], "caution": "The crystal's structure or ground state is in some doubt; see the notes after the results.", "structure": {"cell": {"a": 5.585, "b": 11.083, "c": 4.034}, "sites": [["Mn", "4g", 0.2137, 0.1359, 0], ["Pt", "2b", 0, 0, 0.5], ["Pt", "4g", 0.2322, 0.38, 0], ["Pt", "4h", 0.0299, 0.7481, 0.5], ["In", "2d", 0, 0.5, 0.5]], "relaxed_in": "r²SCAN", "starting_structure": "a calculated one from the Alexandria database"}, "values": {"filled_shells": {"Mn 3d": {"electrons_per_atom": 5.4, "centre_eV": -3.14, "lower_mark_eV": -5.2, "upper_mark_eV": -1.2}, "Pt 5d": {"electrons_per_atom": 9.1, "centre_eV": -3.34, "lower_mark_eV": -5.6, "upper_mark_eV": -1.1}, "In 5s": {"electrons_per_atom": 1.2, "centre_eV": -7.1, "lower_mark_eV": -9.2, "upper_mark_eV": -2.3}, "In 5p": {"electrons_per_atom": 2.4, "centre_eV": -4.31, "lower_mark_eV": -7.3, "upper_mark_eV": -1.0}}, "states_at_the_fermi_level_per_eV_per_atom": 0.29, "mean_states_per_eV_per_atom_in_ranges_from_the_fermi_level": {"−1.5 to 0 eV": 0.85, "−0.3 to 0 eV": 0.36, "0 to 0.3 eV": 0.26, "0 to 1.5 eV": 0.36}, "shares_at_the_fermi_level_percent": {"Pt 5d": 57, "Mn 3d": 12, "In 5p": 10, "In 5s": 2, "the rest": 20}, "states_at_the_fermi_level_per_eV_per_atom_of_its_element": {"Mn 3d": 0.13, "Pt 5d": 0.26, "In 5s": 0.045, "In 5p": 0.22}}, "ground_state": {"method": "r²SCAN", "program": "our DFT code", "energy_above_hull_meV_per_atom": 15, "magnetic_order": "ferromagnetic", "kind_of_order_is_decided_in_this_method": false}, "notes_on_the_results": {"notes": ["Within 1.5 eV of the Fermi level the density of states, per eV and atom and averaged over about 0.1 eV, is highest (1.42) at −1.00 eV. Within 1.5 eV of the Fermi level it is lowest (0.16) at +0.40 eV.", "The remaining notes are on the crystal's structure and ground state.", "The magnetic order is undecided, since the lowest states are too close to rank with confidence."]}, "run_times": {"this_property": ["Our DFT code, r²SCAN single point with density of states (16 atoms, 252 k-points, 1,152-point k-mesh for the density of states, spin-polarised): 4.1 min on 16 vCPUs (Intel Xeon)."]}}